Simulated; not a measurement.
{"formula": "LiRhF6", "space_group": "R-3", "property": "refractive index and optical absorption", "method": {"name": "r²SCAN by independent particles, moved to HSE06's gap, without excitons, local fields, phonons or spin–orbit coupling", "program": "dft", "known_error": "We have no test on magnets, and in our tests on 54 other crystals with direct gaps over 1.2 eV, it missed the refractive index measured below the gap by 3% on average."}, "notes": ["The onsets share the error of HSE06's gap. In our one test on a magnet of a 4d or 5d metal HSE06's gap was about 2 eV wider than the measured one, and in 44 magnetic insulators of 3d metals it missed by 0.7 eV on average.", "The remaining notes are on the crystal's structure and ground state.", "r²SCAN can choose the wrong magnetic order, or give one to a crystal that really has none."], "caution": "Some of these results are doubtful; see the notes after them.", "values": {"refractive_index_at_long_wavelengths": 1.94, "electronic_permittivity": 3.76, "refractive_index_at_589_nm": 2.93, "refractive_index_at_589_nm_by_polarisation": {"across c": 2.86, "along c": 3.1}, "birefringence_at_long_wavelengths": 0.12, "birefringence_at_589_nm": 1.274, "abbe_number": null, "onset_of_direct_absorption_at_1_per_μm_eV": 2.02, "onset_above_band_gap_eV": 0.07, "onset_of_direct_absorption_at_10_per_μm_eV": 2.04, "direct_absorption_at_589_nm_per_μm": 34, "efficiency_of_an_ideal_solar_cell_0.5_μm_thick_by_direct_absorption_percent": 11.4}, "structure": {"cell": {"a": 4.96, "c": 13.51}, "sites": [["Li", "3a", 0, 0, 0], ["Rh", "3b", 0, 0, 0.5], ["F", "18f", 0.0154, 0.3741, 0.2472]], "relaxed_in": "r²SCAN", "starting_structure": "a measured one from the Crystallography Open Database"}, "ground_state": {"method": "r²SCAN", "program": "dft", "energy_above_hull_meV_per_atom": 0, "magnetic_order": "antiferromagnetic"}, "notes_on_the_results": {"notes": ["Every transition is moved up by 1.65 eV, which makes the least direct gap 2.02 eV, as in HSE06. The band gap in HSE06 is 1.95 eV, and without phonons nothing is absorbed between the two.", "The transition across r²SCAN's least direct gap is forbidden or nearly so: its Kane energy 2|p|²/m is under 0.01 eV. No transition at that point up to 3.0 eV higher has a mean Kane energy of 1 eV. But absorption is strong just above that gap, so the transition across the least direct gap doesn't describe the edge.", "The polarisations' onsets lie close together: their spread, from where one reaches 1 per μm to where all do, is 0.04 eV.", "Up to 9 eV, the mean ε₂, smoothed, has 7 peaks, of which the lowest in energy and the most prominent are 4.6 at 2.1 eV, 6.4 at 4.5 eV, 3.8 at 7.7 eV and 8.5 at 8.9 eV.", "Light of 589 nm lies above the direct gap, so the index there is the real part of a complex one, which we haven't tested and which can change fast with the wavelength. The mean index doesn't rise from 656 nm to 486, where it is 2.36 and 1.95, so it has no Abbe number.", "The mean indices, the absorption, its onsets and the efficiency are from n and k averaged over the three principal polarisations, whose permittivities are the eigenvalues of the complex tensor. The electronic permittivity is the mean of those eigenvalues in the static limit, and so needn't be the mean index squared. At 589 nm the three polarisations have indices of 2.00, 3.30 and 3.50, and coefficients 4πk/λ of 1.5, 56 and 45 per μm. The principal polarisations aren't all linear here, so their indices differ from those of linear ones, which give the birefringence. The calculated state has less symmetry than the space group, so the principal polarisations aren't those that the space group singles out, and this spectrum is that of one domain. A figure across c is from ε averaged over that plane. Where the polarisations differ much, a real film or powder can be far from their mean, depending on its grains' size and orientation.", "Sunlight (AM1.5G) offers 15.7 mA/cm² above the band gap of 1.95 eV, of which a film 500 nm thick on a mirror, with no reflection at its front, absorbs 7.6 by direct transitions. With only the radiative loss of a perfect absorber with that gap, a film's efficiency would be 11.4%. That is as uncertain as the absorption near the edge.", "At photon energies where a polarisation has a negative ε₁ and an ε₂ under 0.05, it reflects light and hardly absorbs it, so its k counts as zero in the absorption, the onsets and the efficiency. That holds for a uniform film, and for these smeared lines, which have no far tails. Lines with tails could absorb much of that light, and so could a film of very fine grains, unless all three ε₁ are negative. Counting that k would raise the efficiency from 11.4 to 12.3%.", "The shift exceeds the gap that it corrects, so the strength of the absorption near the edge is uncertain. Where that absorption is strong, the index is uncertain too, even at long wavelengths. In a magnet one shift for all transitions is crude, and those within an ion's own shell, which colour many such crystals, are missing. Its magnetic order, with its orbitals, has less symmetry than the given structure, and so adds to any difference between polarisations. Domains, or warmth, would average that part out.", "The order of its spins splits polarisations that the given structure makes alike, so the spread of the onsets is unsure, and the birefringence may owe something to that order.", "The remaining notes are on the crystal's structure and ground state.", "In its magnetic order, a distortion strains the crystal by up to 0.8% and shifts atoms by up to 0.02 Å, which is averaged out in the structure that is given.", "Without a U, the gap in r²SCAN of a compound with moments on an open d shell can be several times too narrow.", "The ground state leaves out spin–orbit coupling, which is strong on Rh, and can change or remove the moments, and with them the order and any gap."]}, "run_times": {"this_property": ["HSE06 single point with band energies (16 atoms, 48 k-points, bands at 6 k-points, spin-polarised): 57 s on 16 vCPUs (AMD EPYC).", "r²SCAN single point with independent-particle optics, 2 runs (16 atoms, 256 k-points, spin-polarised): 34 s (1 k-point for the optics, 29 empty bands) and 12 min (54 empty bands) on 16 vCPUs (AMD EPYC).", "Together these used 3.7 vCPU-hours."]}}